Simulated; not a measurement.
{"formula": "C10H24N2O4", "space_group": "C2/m", "property": "effective masses", "method": {"name": "r²SCAN+rVV10 without spin–orbit coupling or phonons, as the bare bands' conductivity masses, averaged over each edge's carriers at 300 K", "program": "The DFT code and BoltzTraP2 26.3.1"}, "notes": ["A carrier's mass is the harmonic mean over directions.", "The distance to the next band is the least at one k-point, among the states within 0.1 eV of the edge.", "A density-of-states mass gives the effective density of states at 300 K, and can lie under the conductivity mass where a band isn't parabolic.", "Values are capped at 50 mₑ. A heavier mass is only rough, and the interpolation's noise can make it far too light.", "Coordinates of k are in the reciprocal axes of the conventional cell.", "The remaining notes are on the crystal's structure and ground state.", "In a crystal of molecules, the gap in r²SCAN+rVV10 was typically 35 to 45% narrower than by G₀W₀ in our tests."], "structure": {"cell": {"a": 11.184, "b": 7.644, "c": 8.585, "beta": 113.65}, "sites": [["C", "4g", 0, 0.1023, 0], ["C", "4i", 0.2612, 0, 0.725], ["C", "4i", 0.388, 0, 0.6984], ["C", "8j", 0.181, 0.1639, 0.6511], ["H", "4i", 0.2141, 0, 0.9388], ["H", "4i", 0.3665, 0, 0.5627], ["H", "8j", 0.0538, 0.3839, 0.2444], ["H", "8j", 0.0929, 0.1653, 0.6763], ["H", "8j", 0.153, 0.167, 0.5139], ["H", "8j", 0.1495, 0.3873, 0.0329], ["H", "8j", 0.2373, 0.2817, 0.707], ["O", "8j", 0.0902, 0.1758, 0.9729], ["N", "4i", 0.2972, 0, 0.9136]], "relaxed_in": "r²SCAN+rVV10", "starting_structure": "a measured one from the Crystallography Open Database"}, "values": {"electron_mass_mₑ": 6.6, "electron_masses_by_direction_mₑ": {"along b": 3.9, "at 2° from the normal to the bc plane": 9.3, "at 2° from c": 12}, "electron_density_of_states_mass_mₑ": 5.2, "effective_density_of_conduction_states_at_300_K_per_cm3": 3e+20, "conduction_bottom_at": "Γ", "distance_to_the_next_conduction_band_eV": 0.81, "hole_mass_mₑ": 5.9, "hole_masses_by_direction_mₑ": {"along b": 2.3, "along a": 14, "normal to the ab plane": "over 50"}, "hole_density_of_states_mass_mₑ": 14, "effective_density_of_valence_states_at_300_K_per_cm3": 1.3e+21, "valence_top_at": "near k = (0.03, 0.38, −0.04)", "distance_to_the_next_valence_band_eV": 0.04}, "ground_state": {"method": "r²SCAN+rVV10", "program": "dft", "energy_above_hull_meV_per_atom": 57, "magnetic_order": "none"}, "notes_on_the_results": {"notes": ["The valence band comes within 0.02 eV of its top at a point near k = (0.02, 0.41, −0.34) too.", "Holes, whose edge lies at a point near k = (0.03, 0.38, −0.04): 2.32 mₑ along b, 13.9 along a and 370 normal to the ab plane, with a harmonic mean of 5.93. Their band comes within 0.02 eV of that edge at a point near k = (0.02, 0.41, −0.34). Their density-of-states mass, with all bands and valleys, is 13.9 mₑ. At the edge's own wavevector, the next band lies 0.24 eV lower. Among the states within 0.1 eV of the edge, that vertical distance falls to about 0.04 eV.", "The remaining notes are on the crystal's structure and ground state.", "Its volume ends 8% smaller and its cell's c ends 8% shorter than in the measured structure from which it began. The calculation leaves out thermal and zero-point expansion."], "on_the_method": {"known_error": "We have no test on crystals of molecules or on bands as narrow as its electrons' and holes', whose masses depend strongly on the functional, and whose real carriers often hop as small polarons."}}, "run_times": {"this_property": ["r²SCAN+rVV10 single point with band energies, 6 runs (40 atoms, 30 k-points): from 6 s (bands at 1 k-point) to 19 s (bands at 320 k-points) on 16 vCPUs (AMD EPYC), summing to 85 s.", "BoltzTraP2, band interpolation and Boltzmann transport (40 atoms, 3 bands, 579 irreducible k-points): 4 s on 4 vCPUs (AMD EPYC).", "Together these used 23 vCPU-minutes."]}}